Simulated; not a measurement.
{"formula": "In2SnSbTe4", "space_group": "P2/m", "property": "optical response and colour of a metal", "method": {"name": "r²SCAN+rVV10", "program": "dft", "known_error": "In our tests on 21 metals, its reflectance near 633 nm missed the measured one by 4 percentage points in the median, but by 19 to 28 in copper, TiN and AuAl₂, and in an earlier test by 38 in VN."}, "notes": ["The spectrum is that of independent particles, without local fields or spin–orbit coupling. The free electrons' damping isn't calculated, but taken as 0.1 eV. The transitions between bands are smeared by 0.1 eV, and their lifetimes, which would smooth peaks and dips, are left out.", "A reflectance is a flat surface's at normal incidence, and the colour is that of its mirror reflection in daylight. They and ε are means over polarisations. The film is free-standing and has that mean ε, and the sunlight is AM1.5G. The sphere is far smaller than the wavelength, and a value for a range is a mean over photon energy. The dip is the lowest clear local minimum from 390 to 750 nm, and its place is only rough.", "The lowest plasmon is taken as the first energy at which ε₁ rises through zero with an ε₂ under 2, or under 5 if that zero is sharp. The strongest peak of energy loss can lie far higher. Over 8 eV ε₁ often grazes zero, so the plasmon can be many eV wide, and another zero could have counted. Its energy hasn't been tested against measurement."], "structure": {"cell": {"a": 7.661, "b": 4.415, "c": 7.712, "beta": 109.12}, "sites": [["In", "1a", 0, 0, 0], ["In", "1e", 0.5, 0.5, 0], ["Sn", "1f", 0, 0.5, 0.5], ["Sb", "1g", 0.5, 0, 0.5], ["Te", "2m", 0.2514, 0, 0.75], ["Te", "2n", 0.254, 0.5, 0.2535]], "relaxed_in": "r²SCAN+rVV10", "starting_structure": "a calculated one from the Alexandria database"}, "values": {"unscreened_plasma_energy_of_free_electrons_eV": 3.96, "least_unscreened_plasma_energy_over_polarisations_eV": 3.88, "polarisation_of_plasmon_and_onset": "none, as they are those of the mean ε", "lowest_plasmon_eV": 14.65, "interband_onset_eV": null, "reflectance_percent": {"450 nm": 68, "550 nm": 68, "633 nm": 69, "650 nm": 67}, "permittivity_at_633_nm": {"ε1": -11, "ε2": 40}, "dip_in_reflectance": {"wavelength_nm": 700, "reflectance_percent": 63}, "interband_ε2": {"0.5 eV": 33, "0.75 eV": 29, "1 eV": 44, "1.25 eV": 57, "1.5 eV": 45, "2 eV": 38, "3 eV": 14, "5 eV": 2.9}, "plasmonic_quality_−ε1/ε2_at_633_nm": 0.27, "colour_CIELAB": {"L*": 86, "a*": 2, "b*": 1, "C*": 2}, "sunlight_absorbed_by_an_opaque_piece_percent": 34, "daylight_through_a_10_nm_film_percent": 14, "width_of_hyperbolic_range_eV": 0.0, "absorption_of_a_small_sphere_in_water_um2_per_um3": {"400 to 700 nm": 10, "700 to 1350 nm": 3.0}, "mean_interband_ε2_from_800_to_2500_nm": 43}, "ground_state": {"method": "r²SCAN+rVV10", "program": "dft", "energy_above_hull_meV_per_atom": 69, "magnetic_order": "none"}, "notes_on_the_results": {"notes": ["The free electrons' plasma energy is 3.96 eV (4.1 at 20° from a, 3.9 at 39° from c and 3.9 along b). The mean ε₁ first rises through zero at 0.63 eV, but with an ε₂ of 36 that is too damped to count as a plasmon. The lowest zero that is sharp, or has little loss, is the plasmon at 14.65 eV.", "Up to 8 eV, the mean ε₂ of the transitions between bands has local peaks of 57 at 1.2 eV and 5.2 at 6.8 eV. It is already over 1 at 0.3 eV, the lowest energy that is looked at, so no onset is given. A clear window, in which it stays under 1 just above the plasmon, is looked for only where the plasmon lies under 5 eV.", "Between 0.5 and 5 eV, a small sphere of it in water absorbs with its most prominent peak at 4.78 eV, where its cross-section for each volume is 167 μm² per μm³ and ε is −3.0 + 2.9i for the polarisation that absorbs most. The sphere's plasmon needs ε₁ near −3.5 and a small ε₂.", "From 1.72 eV to 1.86 eV, ε₁ is negative for one polarisation and positive for another, and that is the widest of several such stretches. But to count as hyperbolic it has to be larger in size than ε₂ in both, and no such range is 0.05 eV wide. Within that stretch it comes nearest at 1.80 eV, where ε is −3.1 + 38i along b and 3.0 + 36i at 22° from c."]}, "run_times": {"this_property": ["r²SCAN+rVV10 single point with independent-particle optics (8 atoms, 250 k-points, 127 bands, k·p interpolation between the k-points): 42 s on 16 vCPUs (AMD EPYC)."]}}